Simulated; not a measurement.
{"formula": "Cs2KU2O7", "space_group": "Cmcm", "property": "magnetic ground state among collinear orders", "method": {"name": "r²SCAN+U (U = 1 eV on uranium)", "program": "dft", "known_error": "On oxides and halides of Ce and uranium we have tested it on only two measured magnets, which are too few to give its error."}, "notes": ["The moments are spins alone, and a site's is that within a sphere whose radius is about 0.4 of its atom's shortest bond.", "A label such as U2 counts that element's sites, in the structure's order.", "The values with spin–orbit coupling rest on a further run, with no atom moved and the spins started along c. All the others leave it out. A small change in an actinide's spin doesn't show that the coupling matters little.", "The moments on uranium are the spins alone, without the orbital moment, which opposes the spin and is usually as large or larger. The real moments on uranium, and their order, may be quite different, or they may vanish.", "In our tests on UO₂, CeO₂ and CeF₃, the gap in r²SCAN+U was about 1 to 3 eV too narrow (against the measured gaps in Chen and Kaltsoyannis, J. Phys. Chem. C 126, 11426, 2022; Lukens et al., Chemical Science, 2023; and Itoh et al., Journal of Luminescence, 2009).", "With spin–orbit coupling a gap in r²SCAN+U is usually too narrow, so it needn't be nearer the real one than the gap without.", "With a U, an order of the f orbitals can distort a crystal far more than it really does."], "caution": "Some of these results are doubtful; see the notes after them.", "structure": {"cell": {"a": 6.147, "b": 23.745, "c": 6.147}, "sites": [["Cs", "4c", 0, 0.0582, 0.25], ["Cs", "4c", 0, 0.4414, 0.25], ["K", "4c", 0, 0.25, 0.25], ["U", "4c", 0, 0.6607, 0.25], ["U", "4c", 0, 0.8406, 0.25], ["O", "4c", 0, 0.5786, 0.25], ["O", "4c", 0, 0.7482, 0.25], ["O", "4c", 0, 0.9237, 0.25], ["O", "16h", 0.2454, 0.3378, 0.5043]], "relaxed_in": "r²SCAN+U (U = 1 eV on uranium)", "starting_structure": "a calculated one from the Alexandria database"}, "values": {"magnetic_order": "ferromagnetic", "net_moment_μB_per_formula_unit": 1.0, "magnetisation_T": 0.052, "site_moments_μB": {"U2": 0.84, "O3": -0.04}, "with_spin_orbit": {"sizes_of_spin_moments_μB": {"U": {"from": 0.02, "to": 0.78}}, "net_spin_moment_μB_per_formula_unit": 0.94}, "without_it_on_the_same_k_points": {"sizes_of_spin_moments_μB": {"U": {"from": 0.02, "to": 0.84}}, "net_spin_moment_μB_per_formula_unit": 1.0}}, "ground_state": {"method": "r²SCAN+U", "program": "dft", "energy_above_hull_meV_per_atom": 28}, "notes_on_the_results": {"notes": ["By their coarse meshes of k-points, the list's energies can be several meV off.", "The crystal's structure is within 0.1 Å of space group I4/mmm.", "The crystal's relaxation began in space group I4/mmm with 12 atoms in the primitive cell, and didn't keep that symmetry.", "This is the lowest state found from 13 collinear starts. The list's distances and energies, per magnetic atom, are from rougher runs with fewer k-points, on the structure relaxed from parallel spins. With the full k-points, and relaxed only where that promised a gain, the best other state lies 341 meV per magnetic atom higher. The list leaves out further states, from −1.6 up. In the list, the states at −4.2, −2.2, −1.7 and 0 are metals. The atoms that count as magnetic here are half of the U.", "The electrons with a U may settle in several states, and this is the lowest that a search found in this cell. The orbitals with a U have less symmetry than the starting structure, and the atoms were free to follow."]}}